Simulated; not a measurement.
{"formula": "La2ZnTi2O8", "space_group": "P-4m2", "property": "Seebeck coefficient against doping and temperature", "of": {"carriers": "holes"}, "method": {"name": "Boltzmann equation at a constant relaxation time, on HSE06's bands with spin–orbit coupling, as our own script fitted them to its levels and r²SCAN's", "program": "The DFT code and BoltzTraP2 26.3.1", "known_error": "In our only tests with gaps over 1 eV in r²SCAN, on three oxides and TiCoSb, whose gaps reach 2.2 eV, it fell short of all 14 measured coefficients, typically by a third. Our checks add no k-points between the lines that a note describes, so a value can occasionally be off by several times what they show, above all where many bands cross near an edge, as in a supercell."}, "notes": ["Each mass is that of one parabolic band with as many holes and the same conductivity or Seebeck coefficient.", "While one sign of carrier conducts, the coefficient depends on how the relaxation time changes with energy, and not on its length. The second set of values has scattering in proportion to the density of states, which in doped crystals missed measurements by more, nearly always falling short, and sometimes had the wrong sign.", "Doping only moves the Fermi level in the static crystal's bands, which is crude at 10²¹ per cm³. Phonon drag and polarons are left out, and whether the crystal can be so doped or so heated isn't calculated.", "The remaining notes are on the crystal's structure and ground state.", "The gap in r²SCAN is typically 20 to 30% too narrow, by our tests."], "caution": "Some of these results are doubtful; see the notes after them.", "structure": {"cell": {"a": 3.69, "c": 12.695}, "sites": [["La", "2g", 0, 0.5, 0.3844], ["Zn", "1a", 0, 0, 0], ["Ti", "2g", 0, 0.5, 0.7942], ["O", "2e", 0, 0, 0.2454], ["O", "2f", 0.5, 0.5, 0.2502], ["O", "2g", 0, 0.5, 0.5741], ["O", "2g", 0, 0.5, 0.9353]], "relaxed_in": "r²SCAN", "starting_structure": "a calculated one from the Materials Project"}, "values": {"net_doping_per_cm3": [1e+18, 1e+19, 1e+20, 1e+21], "seebeck_coefficient_microvolt_per_K": {"300 K": [678, 480, 284, 124], "600 K": [784, 586, 389, 204], "900 K": [842, 644, 446, 254]}, "seebeck_coefficient_with_scattering_by_density_of_states_microvolt_per_K": {"300 K": [639, 440, 240, 45], "600 K": [719, 521, 324, 141], "900 K": [782, 584, 386, 199]}, "seebeck_coefficient_by_axis_microvolt_per_K": {"a": {"300 K": [678, 480, 284, 123], "600 K": [784, 586, 389, 204], "900 K": [842, 644, 446, 254]}, "c": {"300 K": [null, null, null, null], "600 K": [null, null, null, null], "900 K": [null, null, null, null]}}, "conductivity_over_relaxation_time_1e18_per_ohm_m_s": {"300 K": [0.012, 0.12, 1.2, 10], "600 K": [0.0093, 0.093, 0.92, 8.5], "900 K": [0.0082, 0.082, 0.82, 7.9]}, "conductivity_over_relaxation_time_by_axis_1e18_per_ohm_m_s": {"a": {"300 K": [0.018, 0.18, 1.7, 15], "600 K": [0.014, 0.14, 1.4, 13], "900 K": [0.012, 0.12, 1.2, 12]}, "c": {"300 K": [null, null, null, null], "600 K": [null, null, null, null], "900 K": [null, null, null, null]}}, "fermi_level_below_the_valence_band_top_eV": {"300 K": [-0.15, -0.09, -0.02, 0.06], "600 K": [-0.35, -0.23, -0.11, 0.02], "900 K": [-0.58, -0.4, -0.22, -0.03]}, "conductivity_mass_in_electron_masses": {"300 K": [2.4, 2.4, 2.4, 2.8], "600 K": [3.0, 3.0, 3.1, 3.3], "900 K": [3.4, 3.4, 3.4, 3.6]}, "seebeck_mass_in_electron_masses": {"300 K": [4.2, 4.2, 4.2, 4.7], "600 K": [4.8, 4.8, 4.8, 5.0], "900 K": [5.0, 5.0, 5.0, 5.1]}, "highest_power_factor_over_relaxation_time_1e10_W_per_m_K2_s": {"300 K": 15, "600 K": 36, "900 K": 51}, "doping_at_that_power_factor_per_cm3": {"300 K": 1e+21, "600 K": 1e+21, "900 K": 1e+21}, "seebeck_coefficient_at_that_power_factor_microvolt_per_K": {"300 K": 124, "600 K": 204, "900 K": 254}, "gap_of_these_bands_eV": 3.94}, "ground_state": {"method": "r²SCAN", "program": "dft", "energy_above_hull_meV_per_atom": 90, "magnetic_order": "none"}, "notes_on_the_results": {"notes": ["The bands are r²SCAN's, corrected by a fit to HSE06's own levels at 40 k-points. Near the edges the fit misses a point that is left out of it by about 6 meV, on average.", "The bands have a gap of 3.94 eV, against a gap of 2.74 eV in r²SCAN with spin–orbit coupling. HSE06 places f bands only roughly, so these results would be unreliable if the narrow f bands of La lay near a band edge, which this calculation doesn't tell.", "The sums count the calculated bands' states within 1.2 eV of the band edges, with BoltzTraP2's limit on the Fermi function's argument (fd._FD_XMAX) set to 60. For the second set, our script finds the mean squared velocity at each energy in bins of 0.005 meV, on up to eight randomly shifted k-meshes.", "BoltzTraP2 interpolated the bands from 468 k-points that symmetry leaves distinct, and misses further points near the edges by about 1 meV. The crystal's lattice planes lie up to 12.7 Å apart, so each k-point near a band edge was put on a line of 16 across the zone, at right angles to those planes. As a check, the sums were repeated with lines of half as many, and with a Fourier series that is smoother from one line to the next, each time with other random shifts. That changes the given tables of Seebeck coefficients and conductivities by 2% or less, with a coefficient's size taken as at least 86 μV/K and at most 500. The values along an axis are null wherever it conducts under 2% as well as the best, since the fit's errors of a few meV can exceed the bands' own dispersion along it.", "The values without an axis are for grains of all orientations side by side. It can conduct under 5% as well along c as it does at best, so the coefficient there is of little use.", "The highest power factor is sought among the dopings of 10¹⁷ to 10²¹ per cm³ that give the coefficient the carriers' own sign, and leave the Fermi level within 0.5 eV of the gap. At 300, 600 and 900 K it is still rising at one of those limits."]}, "run_times": {"this_property": ["r²SCAN+SOC single point with band energies, 4 runs (13 atoms, 50 k-points): from 6 s (bands at 10 k-points) to 46 s (bands at 96 k-points) on 16 vCPUs, summing to 1.8 min.", "r²SCAN+SOC single point with band energies (13 atoms, 50 k-points, bands at 8 k-points): 81 s on 4 vCPUs (Intel Xeon).", "Gaussian-process model of a hybrid's correction to the bands, 3 runs: 2 to 3 s each on 4 vCPUs (Intel Xeon), summing to 7 s.", "HSE06+SOC single point with band energies, 2 runs (13 atoms, 36 k-points, light settings): 2.2 min (bands at 12 k-points) and 7.8 min (bands at 18 k-points) on 16 vCPUs (Intel Xeon).", "r²SCAN+SOC single point with band energies, 3 runs (13 atoms, 50 k-points, bands at 112 k-points): 46 to 52 s each on 16 vCPUs (Intel Xeon), summing to 2.4 min.", "BoltzTraP2, band interpolation and Boltzmann transport, 3 runs (13 atoms, 24 bands): from 56 s (256 irreducible k-points) to 78 s (468 irreducible k-points) on 4 vCPUs (Intel Xeon), summing to 3.4 min.", "Together these used 4.1 vCPU-hours."]}}